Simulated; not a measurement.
{"formula": "RbNa2Sn2I7", "space_group": "Imm2", "property": "Bader charges", "method": {"name": "r²SCAN+rVV10, with Bader's analysis of the density", "program": "our DFT code", "known_error": "In our tests on over 100 crystals, our DFT code's and VASP's mean charges of an element differed by 0.01 e in the median, and by about 0.3 e at most, in perchlorates, where our DFT code's match a calculation with all the electrons."}, "notes": ["Sites are numbered by element in the order of the structure's list, and are given only where an element's atoms differ by 0.05 e or more.", "A Bader charge is not an oxidation state: in a salt it's usually smaller, and in an alloy it also counts how the atoms share the space.", "Our own script averages the atoms' charges, and gives any maximum of the density on a bond between two like atoms of a non-metal or metalloid to those atoms.", "The values leave out spin–orbit coupling.", "The remaining notes are on the crystal's structure and ground state.", "With spin–orbit coupling a gap in r²SCAN+rVV10 is usually too narrow, so it needn't be nearer the real one than the gap without."], "caution": "The crystal's structure or ground state is in some doubt; see the notes after the results.", "values": {"mean_charges_e": {"Rb": 0.89, "Na": 0.86, "Sn": 0.96, "I": -0.65}, "charges_of_unlike_sites_e": {"I1": -0.61, "I2": -0.62, "I3": -0.73, "I4": -0.62}, "mean_basin_volumes_Å3": {"Rb": 35.6, "Na": 10.0, "Sn": 24.6, "I": 53.2}}, "structure": {"cell": {"a": 6.271, "b": 24.536, "c": 6.304}, "sites": [["Rb", "2a", 0, 0, 0], ["Na", "4d", 0, 0.2506, 0.4407], ["Sn", "4d", 0, 0.3755, 0.9483], ["I", "2b", 0, 0.5, 0.9096], ["I", "4d", 0, 0.1189, 0.4368], ["I", "4d", 0, 0.2461, 0.941], ["I", "4d", 0, 0.3825, 0.4264]], "relaxed_in": "r²SCAN+rVV10", "starting_structure": "a calculated one from the Alexandria database"}, "ground_state": {"method": "r²SCAN+rVV10", "program": "our DFT code", "energy_above_hull_meV_per_atom": 36, "magnetic_order": "none"}, "notes_on_the_results": {"notes": ["The remaining notes are on the crystal's structure and ground state.", "The crystal's relaxation moved far from the starting structure.", "At its size, the gap in r²SCAN+rVV10 is typically 20 to 40% too narrow, by our tests, and can be under half the real one."]}, "run_times": {"this_property": ["Our DFT code, r²SCAN+rVV10 single point with Bader charges (12 atoms, 72 k-points): 78 s on 4 vCPUs (Intel Xeon)."]}}